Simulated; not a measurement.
{"formula": "Ag2BeSnSe4", "space_group": "I-42m", "property": "point defect", "of": {"defect": "Ag on Sn's site"}, "method": {"name": "r²SCAN+rVV10 supercell at one k-point, searched from several starting structures in PBEsol, corrected for its size, and set against HSE06's band edges", "program": "VASP 6.6.1, with our DFT code for the band edges and the permittivity, and pydefect 0.10.1 for the correction"}, "notes": ["Each charge's spin was chosen at a k-point that splits degenerate levels, and in PBEsol unless another came close there, so a higher one may be the true one. Only the nearest neighbours are listed, so longer bonds may be left out.", "The remaining notes are on the crystal's structure and ground state.", "The ground state's two gaps alone don't show whether spin–orbit coupling has inverted the bands.", "r²SCAN+rVV10 puts Cu's and Ag's filled d levels too high, so such a compound's gap is typically 0.6 to 1.1 eV too narrow, and can close."], "caution": "Some of these results are doubtful; see the notes after them.", "values": {"host_band_gap_eV": 0.72, "stable_charges": null, "transition_levels": null, "formation_energy_with_fermi_level_at_valence_band_top_eV": {"0": null}, "formation_energy_with_fermi_level_in_mid_gap_eV": null, "growth_for_these_energies": {"favours_the_defect": "most", "chemical_potentials_from_elements_at_0_K_eV": {"Ag": -0.17, "Sn": -1.24}, "in_equilibrium_with": ["the phases into which the crystal would decompose, in its place", "solid SnSe₂ from the Materials Project", "solid AgSe₂ (structure by analogy)"]}, "opposite_growth": {"chemical_potentials_from_elements_at_0_K_eV": {"Ag": -0.1, "Sn": -0.95}, "in_equilibrium_with": ["the phases into which the crystal would decompose, in its place", "solid SnSe₂ from the Materials Project", "solid Ag₈SnSe₆ from the Materials Project", "solid AgSnSe₂ from the Materials Project"], "adds_to_formation_energy_eV": 0.21}}, "structure": {"cell": {"a": 5.52, "c": 12.643}, "sites": [["Ag", "4d", 0, 0.5, 0.25], ["Be", "2a", 0, 0, 0], ["Sn", "2b", 0, 0, 0.5], ["Se", "8i", 0.2254, 0.2254, 0.1116]], "relaxed_in": "r²SCAN+rVV10", "starting_structure": "a calculated one, made by putting other elements into a structure from the Materials Project or the Crystallography Open Database and relaxing it with the learned potential PET-OMat"}, "ground_state": {"method": "r²SCAN+rVV10", "program": "our DFT code", "energy_above_hull_meV_per_atom": 54, "magnetic_order": "none"}, "notes_on_the_results": {"notes": ["Charges from +1 to −3 were calculated, in a supercell of 48 atoms whose images lie 10.8 Å apart. There, at one mean-value k-point, away from Γ, VASP relaxed 15 defect structures with PBEsol, and then, with r²SCAN+rVV10, the best at each charge that the defect held. A relaxation stops, often at its first step in the second functional, once it is predicted to gain under 4 meV more in the first or 8 meV in the second, and that gain is counted. One that runs out of steps may have up to 50 meV left. The size correction (after Kumagai and Oba) uses a static permittivity of 9.5 to 12.0 by axis, from our DFT code's perturbation theory with r²SCAN. That functional gives this crystal a direct gap of only 0.19 eV, so the permittivity is a rough one, from a coarse k-mesh that avoids the points of high symmetry.", "Aligned by the mean electrostatic potential, HSE06's valence-band top lies 0.35 eV below r²SCAN+rVV10's, and its conduction-band bottom 0.22 eV above r²SCAN+rVV10's, whose gap is 0.15 eV with the supercell's settings. These values leave out spin–orbit coupling, which narrows the ground state's gap by 0.06 eV. Unless it is said below, a deep level stays put while those edges move, so its depth changes by that edge's shift.", "At a charge of 0 the hole has a wide orbital made of the band's own states, so that hole's energy is counted from the valence-band top, and moves with it from r²SCAN to HSE06. It isn't clear whether one of its orbitals shifts with a band edge from r²SCAN to HSE06, which leaves its donor level and its acceptor level unsettled.", "At a charge of −2, with one unpaired electron and 47% of the atoms' spin on five Se and one Ag, it has 4 Se at 2.59 to 2.62 Å, where Sn had 4 Se at 2.57 Å. At a charge of 0, with one unpaired electron and 45% of the atoms' spin on six Se and one Ag, it has 4 Se at 2.58 to 2.60 Å, where Sn had 4 Se at 2.57 Å.", "These energies put the crystal 54 meV per atom above its competing phases of other formulas, so it is taken as level with them, which narrows the chemical potentials' range or fixes them.", "The following capture's numbers are only for information, and aren't settled, since the energy of one of its two charges isn't. At a charge of −2 the defect can capture a hole from the valence-band top, which frees 0.56 eV. The atoms then move, by 2.2 amu^½ Å in mass-weighted distance, and give 0.06 eV to phonons, so the emission peaks at 0.50 eV. Of that relaxation, 0.04 eV is the correction for the cell's size, mostly for the ions' polarisation beyond it. The motion and its forces are only those within the cell. They relax too little within the cell for the phonons' energy to be told from noise, but by a classical estimate the band is 0.13 eV wide at half its height at 300 K. As it came, that energy is 19 meV, for a Huang–Rhys factor of 3.1, which is only for information. The two states' parabolas cross 1.0 eV up, which is the classical barrier to capture without light. Any error in HSE06's gap passes into these energies. This capture is at the level (−1/−2), 0.56 eV above the valence-band top and 0.17 eV below the conduction-band bottom. That isn't among the levels above, since the state at a charge of −1 misses being stable by 0.04 eV where it comes nearest. In that state, with two unpaired electrons and 43% of the atoms' spin on six Se and one Ag, it has 4 Se at 2.60 Å, where Sn had 4 Se at 2.57 Å.", "Where Ag has a partly filled d or f shell, its levels are less sure, since r²SCAN misplaces such a shell. The spin isn't settled, since with three unpaired electrons the charge of 0 lies only about 0.04 eV higher than with one.", "At a charge of −2, but for the move of the conduction-band bottom to HSE06's, electrons are bound hardly more deeply than in the perfect crystal, if at all, and may lie on the host. So that charge isn't counted. A separate search, for the crystal's doping limits, found this defect lower, with a formation energy at the valence-band top of 1.47 eV at a charge of −1. So which charges are stable isn't settled, nor is any level or energy that this undercuts. The closed shell at a charge of −3 didn't come out stable, but may be, since in r²SCAN the size correction and the valence-band top's move to HSE06's come to over two thirds of its level's height. Whether a charge more negative than 0 is stable isn't known, since that turns on an energy that this method can't give.", "These numbers aren't settled, and are only for information. The charges that came out stable are 0 and −2. With the Fermi level at the valence-band top, the formation energy came out at 1.23 eV at a charge of 0, 1.86 eV at −1, 2.42 eV at −2 and 3.76 eV at −3. Counted from the valence-band top, the runs put the level (0/−2) at 0.59 eV. In mid-gap the formation energy came out at 1.23 eV.", "With the Fermi level at the valence-band top, the formation energy is 1.29 eV at a charge of +1. By these runs that charge is never stable, and in a larger cell the defect may not keep it.", "No growth is in equilibrium with so unstable a crystal. Its own atoms' chemical potentials are on average 0.05 eV higher than those that are used, and one element's may be many times that, which would shift the formation energies, but not the levels."], "on_the_method": {"known_error": "This sort of defect wasn't checked systematically, but donors' levels deeper than 0.1 eV were 0.4 eV from measured ones on average, and anion vacancies' 0.6 eV; formation energies were 0.5 eV off for Schottky and Frenkel pairs, nearly all in halides, and a like calculation of neutral oxygen vacancies was 0.8 eV off."}}, "run_times": {"this_property": ["Our DFT code, r²SCAN single point, 2 runs (8 atoms): 7 s (75 k-points) and 14 s (200 k-points) on 4 vCPUs (AMD EPYC).", "Our DFT code, r²SCAN single point with band energies, 3 runs (8 atoms, 147 k-points): from 9 s (bands at 3 k-points) to 18 s (bands at 70 k-points) on 4 vCPUs (AMD EPYC), summing to 37 s.", "Our DFT code, HSE06 single point with band energies, 2 runs (8 atoms, 75 k-points): 51 s (bands at 1 k-point) and 80 s (bands at 3 k-points) on 16 vCPUs (AMD EPYC).", "Our DFT code, HSE06 single point (8 atoms, 75 k-points): 19 s on 16 vCPUs (AMD EPYC).", "Our DFT code, r²SCAN single point with band energies (8 atoms, 147 k-points, bands at 4 k-points): 10 s on 4 vCPUs (Intel Xeon 6975P-C).", "Our DFT code, r²SCAN DFPT permittivity and Born charges with their ground state (8 atoms, 75 k-points): 32 min on 4 vCPUs (Intel Xeon Platinum 8124M).", "Our DFT code, r²SCAN DFPT Γ-point phonons with their ground state (8 atoms, 75 k-points): 54 min on 4 vCPUs (Intel Xeon 6975P-C).", "pydefect, finite-size charge corrections, 19 runs: 2 to 4 s each on 4 vCPUs (AMD EPYC), summing to 52 s.", "Its runs, timed or not, include those on the perfect crystal, and any on an element, but not those behind its hull of competing phases."]}}